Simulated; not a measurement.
{"formula": "MgGe3Br8", "space_group": "R-3m", "property": "band gap", "method": {"name": "HSE06, without phonons or spin–orbit coupling, but for the values that name the coupling", "program": "dft", "known_error": "In our tests on 31 oxides and halides of Zn, Cd, Ga, In, Ge, Sn or Sb, HSE06's gap was nearly always narrower than the measured one, by 0.55 eV on average."}, "notes": ["Coordinates of k are in the reciprocal axes of the conventional cell."], "values": {"band_gap_eV": 3.23, "gap_type": "indirect", "valence_top_at": "zone-boundary point k = (0, 0.5, 1)", "conduction_bottom_at": "zone-boundary point k = (0, 0, 1.5)", "least_direct_gap_eV": 3.35, "least_direct_gap_at": "zone-boundary point k = (0, 0, 1.5)", "band_gap_with_spin_orbit_eV": 3.21}, "structure": {"cell": {"a": 7.933, "c": 18.962}, "sites": [["Mg", "3a", 0, 0, 0], ["Ge", "9e", 0.5, 0, 0], ["Br", "6c", 0, 0, 0.2481], ["Br", "18h", 0.1598, 0.8402, 0.082]], "relaxed_in": "r²SCAN+rVV10", "starting_structure": "a calculated one from the Alexandria database"}, "ground_state": {"method": "r²SCAN+rVV10", "program": "dft", "energy_above_hull_meV_per_atom": 16, "band_gap_eV": 2.7, "magnetic_order": "none"}, "notes_on_the_results": {"notes": ["The gap with spin–orbit coupling is HSE06's, less the 0.02 eV that the coupling takes from the gap in r²SCAN on this structure."]}, "run_times": {"this_property": ["HSE06 single point with band energies (12 atoms, 3×3×3 k-mesh, bands at 6 k-points): 54 s on 16 vCPUs (Intel Xeon).", "r²SCAN single point, 2 runs (12 atoms): 5 s (3×3×3 k-mesh) and 7 s (5×5×5 k-mesh) on 4 vCPUs (Intel Xeon).", "r²SCAN single point with band energies, 3 runs (12 atoms, 3×3×3 k-mesh): from 7 s (bands at 15 k-points) to 17 s (bands at 24 k-points) on 4 vCPUs (Intel Xeon), summing to 34 s.", "r²SCAN+SOC single point with band energies (12 atoms, 3×3×3 k-mesh, with a search for the band edges over many further k-points): 13 s on 16 vCPUs (Intel Xeon).", "Together these used 21 vCPU-minutes.", "Of these, the runs added for a study of the band edges with spin–orbit coupling (methods run: r²SCAN, r²SCAN+SOC) used 6.5 vCPU-minutes.", "A calculation may also rest on runs that weren't added for it."]}}